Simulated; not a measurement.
{"series": "Defects between the atoms in monoclinic HfO2, at a charge of +2, as scatterers of heat", "what_changes": "the guest", "about": "These values are gathered from the members' own records, and the series may have further members that aren't given here. A pair of members is compared in the methods that have both. The methods disagree on it if two put it in opposite orders, each by more than any stated margin, and it's otherwise too close to tell if one is within that margin. Signs are counted likewise. A percentage is null where the mean size is within the margin. Agreement between methods doesn't show that they're right.", "quantities": [{"quantity": "the thermal resistivity that 1e20 defects per cm³ add at 300 K, in m K/kW", "methods_and_checks": ["Each value is from VASP's force constants in that method, our T-matrix for one defect, and phono3py's Boltzmann equation, with our own sum over the three lowest branches. HSE06 and PBEsol take part of their force constants from r²SCAN, so the three aren't independent. Scattering by free carriers is left out, and for dopants that give them the measured added resistivity is typically four times r²SCAN's. For other impurities r²SCAN's is typically off by a factor of 1.6, either way. Both missed our pass mark of 1.5. Defects nearly always lower the conductivity, so the tally of signs says little here."], "members": [{"member": "Mg", "r²SCAN": 16.8, "HSE06": 16.5, "PBEsol": 17.2}, {"member": "Fe", "r²SCAN": 14.1, "PBEsol": 15.5}, {"member": "Ni", "r²SCAN": 12.0, "HSE06": 11.6, "PBEsol": 11.9}], "agreement": {"all methods": {"on_each_member's_sign": {"agree": 3, "disagree": 0}, "on_each_pair's_order": {"agree": 3, "disagree": 0}}, "PBEsol against r²SCAN": {"on_each_member's_sign": {"agree": 3, "disagree": 0}, "on_each_pair's_order": {"agree": 3, "disagree": 0}, "mean_difference": 0.567, "mean_absolute_difference_as_percent_of_the_mean_size": 4.4, "mean_absolute_difference_in_changes_between_members_as_percent_of_their_mean_size": 31.2}, "HSE06 against r²SCAN": {"on_each_member's_sign": {"agree": 2, "disagree": 0}, "on_each_pair's_order": {"agree": 1, "disagree": 0}, "mean_difference": -0.35, "mean_absolute_difference_as_percent_of_the_mean_size": 2.4, "mean_absolute_difference_in_changes_between_members_as_percent_of_their_mean_size": 2.1}}}, {"quantity": "the fall in the conductivity, as a mean over directions, at 300 K with 1e20 defects per cm³, in per cent", "methods_and_checks": ["Each value is from VASP's force constants in that method, our T-matrix for one defect, and phono3py's Boltzmann equation, with our own sum over the three lowest branches. HSE06 and PBEsol take part of their force constants from r²SCAN, so the three aren't independent. Scattering by free carriers is left out, and for dopants that give them the measured added resistivity is typically four times r²SCAN's. For other impurities r²SCAN's is typically off by a factor of 1.6, either way. Both missed our pass mark of 1.5. Defects nearly always lower the conductivity, so the tally of signs says little here."], "members": [{"member": "Mg", "r²SCAN": 18.0, "HSE06": 17.7, "PBEsol": 18.6}, {"member": "Fe", "r²SCAN": 15.5, "PBEsol": 17.0}, {"member": "Ni", "r²SCAN": 13.6, "HSE06": 13.1, "PBEsol": 13.6}], "agreement": {"margin": 1.0, "all methods": {"on_each_member's_sign": {"agree": 3, "disagree": 0}, "on_each_pair's_order": {"agree": 3, "disagree": 0}}, "PBEsol against r²SCAN": {"on_each_member's_sign": {"agree": 3, "disagree": 0}, "on_each_pair's_order": {"agree": 3, "disagree": 0}, "mean_difference": 0.7, "mean_absolute_difference_as_percent_of_the_mean_size": 4.5, "mean_absolute_difference_in_changes_between_members_as_percent_of_their_mean_size": 34.1}, "HSE06 against r²SCAN": {"on_each_member's_sign": {"agree": 2, "disagree": 0}, "on_each_pair's_order": {"agree": 1, "disagree": 0}, "mean_difference": -0.4, "mean_absolute_difference_as_percent_of_the_mean_size": 2.5, "mean_absolute_difference_in_changes_between_members_as_percent_of_their_mean_size": 4.5}}}]}